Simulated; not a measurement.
{"formula": "C3S2Cl4", "space_group": "P2_1/c", "property": "band gap", "method": {"name": "HSE06, without phonons or spin–orbit coupling, but for the values that name the coupling", "program": "dft", "known_error": ""}, "notes": ["HSE06's band edges were sought on its k-mesh, at points where the ground state's bands lie at or near their edges, and where its own levels pointed to a narrower gap. So a place that symmetry doesn't fix is usually taken from those bands, and is only rough.", "Coordinates of k are in the reciprocal axes of the conventional cell."], "structure": {"cell": {"a": 6.805, "b": 14.69, "c": 9.426, "beta": 123.91}, "sites": [["C", "4e", 0.0088, 0.1761, 0.2729], ["C", "4e", 0.051, 0.084, 0.3125], ["C", "4e", 0.1647, 0.693, 0.3979], ["S", "4e", 0.1073, 0.5073, 0.3478], ["S", "4e", 0.2921, 0.6021, 0.532], ["Cl", "4e", 0.1596, 0.2395, 0.9191], ["Cl", "4e", 0.2527, 0.0412, 0.5078], ["Cl", "4e", 0.2596, 0.7031, 0.9861], ["Cl", "4e", 0.4117, 0.0795, 0.1783]], "relaxed_in": "r²SCAN+rVV10", "starting_structure": "a calculated one from the Materials Cloud three-dimensional crystals database, as copied in the data set Massive Atomic Diversity"}, "values": {"band_gap_eV": 2.68, "gap_type": "direct", "valence_top_at": "near k = (0.02, 0.05, 0.42)", "conduction_bottom_at": "near k = (0.02, 0.05, 0.42)", "least_direct_gap_eV": 2.68, "band_gap_with_spin_orbit_eV": 2.67}, "ground_state": {"method": "r²SCAN+rVV10", "program": "dft", "energy_above_hull_meV_per_atom": 134, "band_gap_eV": 1.92, "magnetic_order": "none"}, "notes_on_the_results": {"notes": ["The valence bands are as high at Γ, to within 0.01 eV.", "The gap with spin–orbit coupling is HSE06's, less the 0.01 eV that the coupling takes from the gap in r²SCAN on this structure."]}, "run_times": {"this_property": ["HSE06 single point with band energies (36 atoms, 12 k-points, bands at 9 k-points): 52 s on 32 vCPUs (Intel Xeon).", "r²SCAN single point (36 atoms, 12 k-points): 32 s on 4 vCPUs (Intel Xeon).", "r²SCAN single point (36 atoms, 60 k-points): 23 s on 16 vCPUs (Intel Xeon).", "r²SCAN single point with band energies, 4 runs (36 atoms, 12 k-points): from 18 s (bands at 15 k-points) to 35 s (bands at 47 k-points) on 16 vCPUs (Intel Xeon), summing to 1.8 min.", "r²SCAN+SOC single point with band energies (36 atoms, 12 k-points, with a search for the band edges over many further k-points): 30 s on 16 vCPUs (Intel Xeon).", "Together these used 73 vCPU-minutes.", "Of these, the runs added for a study of the band edges with spin–orbit coupling (methods run: r²SCAN, r²SCAN+SOC) used 45 vCPU-minutes.", "A calculation may also rest on runs that weren't added for it."]}}